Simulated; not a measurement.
{"formula": "Ti2Co2IrPtZn2", "space_group": "P-4m2", "property": "electric field gradients and quadrupole couplings", "method": {"name": "r²SCAN", "program": "dft", "known_error": "These runs use the DFT code's usual PAW data, as the ground state did."}, "notes": ["The gradients are for atoms at rest. Vzz is the tensor's principal value of largest size. A coupling is the size of eQVzz/h, for the isotope's tabulated quadrupole moment Q (Stone, IAEA, INDC(NDS)-0833, 2021). A site's number counts its element's sites in the structure's order.", "Spin–orbit coupling is left out, which can move the gradients at and beside Ir and Pt. In our tests it moved some heavy elements' by next to nothing, and Bi's in Bi₂Se₃ by over half.", "At Ti, Co1, Co2 and Zn, a coarser mesh of k-points may change the gradient by up to a quarter, or by 0.04 × 10²¹ V/m² where it is small.", "The gradients are those of the magnetic state, whose order, uneven filling of the orbitals or slight distortion can give a site a gradient or an asymmetry that the structure's symmetry forbids. Where it makes a site's atoms differ, the largest is given. An NQR line leaves out the hyperfine field of that order, which would split it.", "The remaining notes are on the crystal's structure and ground state.", "r²SCAN can give a metal moments that are too large, or that the real one lacks, and can choose the wrong order."], "caution": "Some of these results are doubtful; see the notes after them.", "structure": {"cell": {"a": 4.24, "c": 6.014}, "sites": [["Ti", "2g", 0, 0.5, 0.2441], ["Co", "1a", 0, 0, 0], ["Co", "1c", 0.5, 0.5, 0.5], ["Ir", "1b", 0.5, 0.5, 0], ["Pt", "1d", 0, 0, 0.5], ["Zn", "2g", 0, 0.5, 0.7505]], "relaxed_in": "r²SCAN", "starting_structure": "a calculated one from the Open Quantum Materials Database"}, "values": {"sites": {"Ti": {"Vzz_1e21_V_per_m2": -0.81, "asymmetry": 0.9, "isotope": "49Ti", "quadrupole_coupling_size_MHz": 4.82, "highest_NQR_line_MHz": 0.942}, "Co1": {"Vzz_1e21_V_per_m2": 1.42, "asymmetry": 0.26, "isotope": "59Co", "quadrupole_coupling_size_MHz": 14.4, "highest_NQR_line_MHz": 3.06}, "Co2": {"Vzz_1e21_V_per_m2": -1.06, "asymmetry": 0.49, "isotope": "59Co", "quadrupole_coupling_size_MHz": 10.8, "highest_NQR_line_MHz": 2.25}, "Ir": {"Vzz_1e21_V_per_m2": -1.63, "asymmetry": 0.01, "Vzz_axis": "along c", "isotope": "191Ir", "quadrupole_coupling_size_MHz": 32.2, "highest_NQR_line_MHz": 16.1}, "Pt": {"Vzz_1e21_V_per_m2": null}, "Zn": {"Vzz_1e21_V_per_m2": 0.69, "asymmetry": 0.89, "isotope": "67Zn", "quadrupole_coupling_size_MHz": 2.04, "highest_NQR_line_MHz": 0.549}}}, "ground_state": {"method": "r²SCAN", "program": "dft", "energy_above_hull_meV_per_atom": 0, "magnetic_order": "antiferromagnetic"}, "notes_on_the_results": {"notes": ["In 10²¹ V/m², Vzz comes out as +1.65 (asymmetry 0.25) at Pt. That isn't given as a value, since it changes much with the k-points.", "At Ir, a coarser mesh of k-points changes the gradient by 24%.", "By Löwdin's projections in the DFT code, Ir's d orbitals hold 8.19 electrons, and dxy + dx²−y² − (dxz + dyz)/2 − dz² is −0.01, with z along the axis of Vzz. These counts move charge from anions to cations, so they compare only between sites with like neighbours, and to about 0.03 electron. A positive imbalance makes Vzz more positive, but uneven p orbitals, which aren't counted, often outweigh it.", "The gradient at Ir is less sure than the known error says.", "Where the asymmetry is near 1, Vzz's sign and axis say little."]}, "run_times": {"this_property": ["r²SCAN single point with electric field gradients (16 atoms, 896 k-points, spin-polarised): 3.4 min on 16 vCPUs (Intel Xeon).", "r²SCAN single point with electric field gradients on a coarser k-mesh as a check (16 atoms, 392 k-points, spin-polarised): 1.8 min on 16 vCPUs (Intel Xeon).", "r²SCAN single point (16 atoms, 392 k-points, spin-polarised): 2.3 min on 16 vCPUs (AMD EPYC).", "Together these used 2.0 vCPU-hours."]}}